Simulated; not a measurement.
{"formula": "RbKTe5", "space_group": "Cm", "property": "band gap", "method": {"name": "HSE06, without phonons or spin–orbit coupling, but for the values that name the coupling", "program": "dft", "known_error": "In our tests on 27 semiconductors to which it gave under 1 eV, HSE06 missed the measured gap by 0.2 eV on average."}, "notes": ["HSE06's band edges were sought on its k-mesh, at points where the ground state's bands lie at or near their edges, and where its own levels pointed to a narrower gap. So a place that symmetry doesn't fix is usually taken from those bands, and is only rough.", "The change that spin–orbit coupling makes to the gap is from HSE06 made self-consistent with it.", "In our tests on 16 gaps under 4 eV, HSE06 with the coupling was 0.2 eV narrower than measured on average, and it can be 1 eV narrower in an ionic crystal.", "Coordinates of k are in the reciprocal axes of the conventional cell."], "structure": {"cell": {"a": 11.378, "b": 9.008, "c": 5.764, "beta": 116.82}, "sites": [["Rb", "2a", 0, 0, 0], ["K", "2a", 0.3683, 0, 0.7104], ["Te", "2a", 0.6852, 0, 0.3556], ["Te", "4b", 0.0904, 0.2571, 0.5968], ["Te", "4b", 0.2802, 0.2533, 0.1196]], "relaxed_in": "r²SCAN+rVV10", "starting_structure": "a calculated one from the Open Quantum Materials Database"}, "values": {"band_gap_eV": 0.68, "gap_type": "indirect", "valence_top_at": "Γ", "conduction_bottom_at": "near k = (0, 0.45, 0.5)", "least_direct_gap_eV": 0.93, "least_direct_gap_at": "Γ", "band_gap_with_spin_orbit_eV": 0.61, "least_direct_gap_with_spin_orbit_eV": 0.88}, "ground_state": {"method": "r²SCAN+rVV10", "program": "dft", "energy_above_hull_meV_per_atom": 0, "band_gap_eV": 0.35, "band_gap_with_spin_orbit_eV": 0.31, "magnetic_order": "none"}, "run_times": {"this_property": ["HSE06 single point with band energies, 2 runs (7 atoms): 10 s (18 k-points, bands at 1 k-point) and 57 s (75 k-points, bands at 9 k-points) on 16 vCPUs.", "HSE06+SOC single point with band energies (7 atoms, 18 k-points, bands at 1 k-point): 68 s on 16 vCPUs (Intel Xeon).", "Together these used 36 vCPU-minutes."]}}